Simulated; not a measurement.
{"formula": "MgHgSe2", "space_group": "Cm", "property": "Pockels effect", "method": {"name": "r²SCAN perturbation theory for χ⁽²⁾, the Raman tensors and the Born charges, and r²SCAN+rVV10 finite displacements for the vibrations at Γ, in a clamped cell at 0 K and at low optical frequency", "program": "The DFT code, with our own scripts for combining those by Veithen, Gonze and Ghosez's formula", "known_error": "In our tests on three crystals whose gaps in r²SCAN are under 1.5 eV, CdSe's r was 0.9 times the measured one, GaAs's 1.4 times, and CuCl's had the wrong sign."}, "notes": ["r is in Voigt's notation, with x along a, y along b and z normal to both. Symmetry gives the entries that aren't listed, and all change sign in the inverted crystal.", "Each largest value is over all polarisations of the light and directions of the field. The field's sense, which isn't given, is the one that makes r positive, and its parts' signs follow that.", "A field E changes the refractive index n by −n³rE/2.", "The electrons' and the ions' parts are given for the six largest entries only.", "The tests that give the known error had no compound of Hg.", "The values leave out spin–orbit coupling.", "The remaining notes are on the crystal's structure and ground state.", "Without spin–orbit coupling, a narrow gap in r²SCAN+rVV10 of a compound of Sb, Te, Hg or Tl can be too wide as well as too narrow."], "values": {"largest_r_pm_per_V": 10.4, "largest_n3r_pm_per_V": 183, "largest_n3r_over_the_permittivity_along_the_field_pm_per_V": 13.7, "of_the_largest_r": {"light_polarised": "at θ = 53° from z and φ = 72° from x", "field": "at θ = 71° from z and φ = 76° from x", "electrons_part_pm_per_V": 4.31, "ions_part_pm_per_V": 6.12, "clamped_permittivity_along_the_field": 13.7, "vibrations_that_give_most": [{"frequency_cm-1": 36, "part_pm_per_V": 5.6, "kinetic_energy": "53% on Se, 30% on Hg and 17% on Mg"}]}, "of_the_largest_n3r_over_the_permittivity": {"light_polarised": "at θ = 59° from z and φ = 74° from x", "field": "at θ = 55° from z and φ = 70° from x", "refractive_index": 2.607, "r_pm_per_V": 10.0, "electrons_part_pm_per_V": 4.32, "ions_part_pm_per_V": 5.71, "clamped_permittivity_along_the_field": 13.0, "vibrations_that_give_most": [{"frequency_cm-1": 36, "part_pm_per_V": 4.46, "kinetic_energy": "53% on Se, 30% on Hg and 17% on Mg"}]}, "r_pm_per_V": {"r11": 9.39, "r42": -8.59, "r23": -5.72, "r31": -4.72, "r62": -4.58, "r21": -4.15, "r51": 3.55, "r53": -3.23, "r33": 2.19, "r13": 1.97}, "electrons_parts_pm_per_V": {"r11": 4.31, "r42": -3.15, "r23": -2.9, "r31": -2.33, "r62": -2.4, "r21": -2.22}, "ions_parts_pm_per_V": {"r11": 5.08, "r42": -5.44, "r23": -2.81, "r31": -2.39, "r62": -2.17, "r21": -1.92}, "refractive_indices_for_light_polarised": {"at θ = 31° from z and φ = 0° from x": 2.539, "at θ = 59° from z and φ = 180° from x": 2.558, "along b": 2.642}}, "structure": {"cell": {"a": 14.17, "b": 4.289, "c": 7.339, "beta": 100.29}, "sites": [["Mg", "2a", 0, 0, 0], ["Mg", "2a", 0.2525, 0, 0.7483], ["Hg", "2a", 0.5027, 0, 0.5032], ["Hg", "2a", 0.75, 0, 0.2372], ["Se", "2a", 0.0693, 0, 0.7], ["Se", "2a", 0.3118, 0, 0.4379], ["Se", "2a", 0.5585, 0, 0.1754], ["Se", "2a", 0.8164, 0, 0.9197]], "relaxed_in": "r²SCAN+rVV10", "starting_structure": "a calculated one from the Alexandria database"}, "ground_state": {"method": "r²SCAN+rVV10", "program": "dft", "energy_above_hull_meV_per_atom": 35, "magnetic_order": "none"}, "notes_on_the_results": {"notes": ["The electrons' response keeps r²SCAN's own gap, which is about 1.1 eV on its k-mesh, though a mesh can miss the band edges. The cell is clamped, as above its acoustic resonances, so the part that a piezoelectric strain adds is left out.", "An assumed error of 0.06 eV/Å² in the force constants could change the largest r by about 1.11 pm/V.", "The product n³r is largest for about the same light and field as r."]}, "run_times": {"this_property": ["r²SCAN DFPT Raman tensors and χ⁽²⁾ with their ground state (8 atoms, 108 k-points, 600-point k-mesh for the density and further k-points of its own for the field's response): 15 min on 16 vCPUs (Intel Xeon).", "r²SCAN+rVV10 finite-difference Γ-point phonons with their ground state (8 atoms, 120 k-points): 3.6 min on 16 vCPUs (Intel Xeon).", "r²SCAN DFPT permittivity and Born charges with their ground state (8 atoms, 120 k-points, 945-point k-mesh for the density and further k-points of its own for the field's response): 2.2 min on 16 vCPUs (AMD EPYC).", "Together these used 5.5 vCPU-hours."]}}